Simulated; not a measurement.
{"formula": "Au8Si", "space_group": "I4/mmm", "property": "optical response and colour of a metal", "method": {"name": "r²SCAN", "program": "dft", "known_error": "In our tests on 21 metals, its reflectance near 633 nm missed the measured one by 4 percentage points in the median, but by 19 to 28 in copper, TiN and AuAl₂, and in an earlier test by 38 in VN."}, "notes": ["The spectrum is that of independent particles, without local fields or spin–orbit coupling. The free electrons' damping isn't calculated, but taken as 0.1 eV. The transitions between bands are smeared by 0.1 eV, and their lifetimes, which would smooth peaks and dips, are left out.", "A reflectance is a flat surface's at normal incidence, and the colour is that of its mirror reflection in daylight. They and ε are means over polarisations. The film is free-standing and has that mean ε, and the sunlight is AM1.5G. The sphere is far smaller than the wavelength, and a value for a range is a mean over photon energy.", "r²SCAN puts the filled d bands of Au too high, so any transitions from them begin too low, in a true metal by some tenths of an eV.", "The lowest plasmon is taken as the first energy at which ε₁ rises through zero with an ε₂ under 2, or under 5 if that zero is sharp."], "values": {"unscreened_plasma_energy_of_free_electrons_eV": 6.35, "least_unscreened_plasma_energy_over_polarisations_eV": 6.13, "polarisation_of_plasmon_and_onset": "none, as they are those of the mean ε", "lowest_plasmon_eV": null, "interband_onset_eV": null, "reflectance_percent": {"450 nm": 51, "550 nm": 63, "633 nm": 77, "650 nm": 79}, "permittivity_at_633_nm": {"ε1": -14, "ε2": 8.7}, "interband_ε2": {"0.5 eV": 98, "0.75 eV": 81, "1 eV": 43, "1.25 eV": 21, "1.5 eV": 16, "2 eV": 7.8, "3 eV": 8.6, "5 eV": 5.2}, "plasmonic_quality_−ε1/ε2_at_633_nm": 1.6, "colour_CIELAB": {"L*": 84, "a*": 6, "b*": 13, "C*": 14}, "sunlight_absorbed_by_an_opaque_piece_percent": 25, "daylight_through_a_10_nm_film_percent": 40, "width_of_hyperbolic_range_eV": 0.0, "absorption_of_a_small_sphere_in_water_um2_per_um3": {"400 to 700 nm": 25, "700 to 1350 nm": 2.3}, "mean_interband_ε2_from_800_to_2500_nm": 50}, "structure": {"cell": {"a": 8.753, "c": 4.059}, "sites": [["Au", "8h", 0.3373, 0.3373, 0], ["Au", "8i", 0.3304, 0, 0], ["Si", "2a", 0, 0, 0]], "relaxed_in": "r²SCAN", "starting_structure": "a calculated one from the Alexandria database"}, "ground_state": {"method": "r²SCAN", "program": "dft", "energy_above_hull_meV_per_atom": 116, "magnetic_order": "none"}, "notes_on_the_results": {"notes": ["The free electrons' plasma energy is 6.35 eV (6.1 across c and 6.8 along c). The mean ε₁ first rises through zero at 5.10 eV, but with an ε₂ of 5.2 that is too damped to count as a plasmon. The mean ε has no plasmon up to 23 eV.", "The mean ε₂ of the transitions between bands is already over 1 at 0.3 eV, the lowest energy that is looked at, so no onset is given.", "At 633 nm, depending on the polarisation, it reflects 79% across c and 75% along c, a contrast of 3 points by the unrounded values.", "The absorption of a small sphere of it in water has no strong, clear peak between 0.5 and 5 eV, but rises to 73 μm² per μm³ by 5 eV. The sphere's plasmon needs ε₁ near −3.5 and a small ε₂.", "From 6.75 eV to 6.96 eV, ε₁ is negative for one polarisation and positive for another, and that is the widest of several such stretches. But to count as hyperbolic it has to be larger in size than ε₂ in both, and no such range is 0.05 eV wide. Within that stretch it comes nearest at 6.86 eV, where ε is −0.14 + 5.2i across c and 0.16 + 5.5i along c."]}, "run_times": {"this_property": ["r²SCAN single point with independent-particle optics (9 atoms, 375 k-points, 128 bands, k·p interpolation between the k-points): 3.5 min on 4 vCPUs (Intel Xeon)."]}}